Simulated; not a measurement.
{"formula": "Sc2Ni3Si", "space_group": "R-3m", "property": "relaxed structure and formation energy", "method": {"name": "r²SCAN", "program": "dft", "known_error": "On alloys and other crystals with few anions or none in our tests, it missed measured formation enthalpies by 0.05 eV per atom and volumes by 1.5% on average. Its competing phases and elements may have used any of our builds. Put on one zero, their energies agreed within 0.13 meV per atom in nine of ten, but about one magnetic run in fifty ended in another state."}, "notes": ["A learned potential took the relaxation's first steps, and DFT finished it. No distortion of lower symmetry was looked for, except any that an order of spins or orbitals brings, so the crystal may be unstable against one.", "The hull is built from a list of measured and predicted phases of these elements, in the same method. Most of those were relaxed by a learned potential and then loosely by DFT, which in a few left the potential's cell as it was.", "In our tests the cohesive energies of 22 transition metals missed by 0.4 eV per atom on average, and a compound carries its elements' errors in proportion.", "The states at the Fermi level are averaged over about 0.1 eV.", "The formation energy is relative to hcp Sc (ferromagnetic in r²SCAN, unlike the real metal; the moments lower that metal by about 40 meV per Sc atom), ferromagnetic fcc Ni and diamond Si."], "caution": "Some of these results are doubtful; see the notes after them.", "values": {"formation_energy_eV_per_atom": -0.711, "energy_above_hull_meV_per_atom": 23, "cohesive_energy_eV_per_atom": 5.16, "band_gap_eV": 0.0, "states_at_fermi_level_per_eV_per_atom": 0.48, "unenhanced_sommerfeld_coefficient_mJ_per_K2_per_mol_of_atoms": 1.13, "density_g_per_cm3": 5.97, "volume_Å3_per_atom": 13.63, "magnetic_order": "none", "dimensions_of_bonding": 3, "is_polar": false, "nearest_neighbours_Å": {"Ni–Si": 2.4, "Sc–Ni": 2.8}, "neighbours": {"Sc": "9 Ni (3 at 2.80 and 6 at 2.87 Å), 4 Sc (1 at 2.88 and 3 at 3.02 Å) and 3 Si at 2.90 Å", "Ni": "2 Si at 2.40 Å, 4 Ni at 2.48 Å and 6 Sc (2 at 2.80 and 4 at 2.87 Å) [icosahedron]", "Si": "6 Ni at 2.40 Å and 6 Sc at 2.90 Å [icosahedron]"}, "lowest_mixture_of_other_formulas": [{"formula": "ScNi2", "space_group": "Fd-3m", "share_of_atoms": 0.5, "formation_energy_eV_per_atom": -0.488, "structure_is_from": "the Materials Project"}, {"formula": "ScNiSi", "space_group": "Pnma", "share_of_atoms": 0.5, "formation_energy_eV_per_atom": -0.909, "structure_is_from": "the Materials Project"}], "energy_above_that_mixture_meV_per_atom": -13}, "structure": {"cell": {"a": 4.957, "c": 11.525}, "sites": [["Sc", "6c", 0, 0, 0.3752], ["Ni", "9d", 0.5, 0, 0.5], ["Si", "3a", 0, 0, 0]], "relaxed_in": "r²SCAN", "before_relaxation": {"source": "a calculated one from the Alexandria database", "space_group": "R-3m", "cell": {"a": 4.999, "c": 11.603}, "sites": [["Sc", "6c", 0, 0, 0.3744], ["Ni", "9d", 0.5, 0, 0.5], ["Si", "3a", 0, 0, 0]]}}, "notes_on_the_results": {"notes": ["The crystal lies 23 meV per atom above another structure of this formula, one built by analogy with a form of Sc₂Fe₃Si, in space group P6_3/mmc. That structure has a formation energy of −0.735 eV per atom and 13.6 Å³ per atom, and is listed with 12 atoms in its primitive cell. On its own mesh of k-points, that structure's gap is zero in r²SCAN.", "No lower state came from starting with parallel spins."]}, "run_times": {"relaxation_and_ground_state": ["The learned potential PET-OMat, first guess at the structure, which DFT may not use (6 atoms): 10 s on 4 vCPUs (AMD EPYC).", "r²SCAN single point, 5 runs (6 atoms): from 7 s (5×5×5 k-mesh, spin-polarised) to 12 s (432 k-points, light settings) on 4 vCPUs, summing to 47 s.", "r²SCAN relaxation (6 atoms, 8×8×8 k-mesh, 6 steps): 12 s on 4 vCPUs (Intel Xeon).", "r²SCAN single point with band energies (6 atoms, 8×8×8 k-mesh, bands at 278 k-points): 14 s on 4 vCPUs (Intel Xeon).", "Together these used 5.5 vCPU-minutes."]}}